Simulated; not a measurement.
{"formula": "Rb2Nd2US6", "space_group": "C2/m", "property": "refractive index and optical absorption", "method": {"name": "r²SCAN+rVV10 by independent particles, moved to HSE06's gap, without excitons, local fields, phonons or spin–orbit coupling", "program": "Our DFT code (and our DFT code for the ground state's spin–orbit coupling)", "known_error": "We have no test on magnets or with 4f electrons held in the core, and in our tests on 54 other crystals with direct gaps over 1.2 eV, it missed the refractive index measured below the gap by 3% on average."}, "notes": ["Spin–orbit coupling, which is left out, splits a partly filled f shell, and may change the gap and this spectrum markedly.", "The onsets share the error of HSE06's gap. We have no test on such magnets, and in our tests on four magnetic dioxides of actinides HSE06 missed the measured gap by 0.3 eV on average.", "The remaining notes are on the crystal's structure and ground state.", "Nd is calculated as trivalent, with its 4f electrons held in the core, so their moment and levels are left out. Its PAW file is pslibrary's, regenerated with an added f projector that was set by agreement with VASP.", "A partly filled 5f shell has several states in r²SCAN, and a calculation can end in one that is up to 0.1 eV per atom above the lowest, with another gap and another ranking of the magnetic orders.", "The ground state's moments on uranium are the spins alone, without the orbital moments that spin–orbit coupling brings. The real moments on uranium, and their order, may be quite different, or they may vanish.", "r²SCAN puts the filled 5f levels of uranium too high and the empty ones too low, so the real gap may be much wider than r²SCAN's.", "r²SCAN+rVV10 can choose the wrong magnetic order, or give one to a crystal that really has none."], "caution": "Some of these results are doubtful; see the notes after them.", "values": {"refractive_index_at_long_wavelengths": 2.05, "electronic_permittivity": 4.19, "refractive_index_at_589_nm": 2.12, "refractive_index_at_589_nm_by_polarisation": {"perpendicular to the ab plane": 2.0, "at 12° from a": 2.18, "at 12° from b": 2.18}, "birefringence_at_long_wavelengths": 0.154, "birefringence_at_589_nm": 0.186, "abbe_number": null, "onset_of_direct_absorption_at_1_per_μm_eV": 3.37, "onset_above_band_gap_eV": 0.72, "onset_of_direct_absorption_at_10_per_μm_eV": 4.45, "direct_absorption_at_589_nm_per_μm": 0, "efficiency_of_an_ideal_solar_cell_0.5_μm_thick_by_direct_absorption_percent": 3.6}, "structure": {"cell": {"a": 7.159, "b": 12.366, "c": 8.093, "beta": 107.48}, "sites": [["Rb", "4g", 0, 0.1699, 0], ["Nd", "4h", 0, 0.3338, 0.5], ["U", "2c", 0, 0, 0.5], ["S", "4i", 0.2524, 0, 0.3084], ["S", "8j", 0.2247, 0.1618, 0.6922]], "relaxed_in": "r²SCAN+rVV10", "starting_structure": "a calculated one from the Alexandria database"}, "ground_state": {"method": "r²SCAN+rVV10", "program": "Our DFT code, and our DFT code for spin–orbit coupling", "energy_above_hull_meV_per_atom": 26, "magnetic_order_without_4f_moments": "antiferromagnetic"}, "notes_on_the_results": {"notes": ["Every transition is moved up by 1.82 eV, which makes the least direct gap 2.67 eV, as in HSE06. That is also its band gap, to within 0.02 eV.", "The transition across r²SCAN+rVV10's least direct gap is forbidden or nearly so: its Kane energy 2|p|²/m is under 0.01 eV. The first transition at that point whose mean Kane energy is 1 eV or more lies 2.52 eV higher.", "Direct absorption that is under 1 per μm, but can still matter in a thick piece, begins at the least direct gap of 2.67 eV.", "Some polarisation reaches 1 per μm at 2.81 eV, but from 2.93 to 3.16 eV none does, and only at 3.40 eV do they all. The first polarisation lies at 11° from b and the last at 29° from c, 83° apart. In between, the strongest absorption falls back to 0.19 per μm, at 3.12 eV.", "Up to 10 eV, the mean ε₂, smoothed by 0.1 eV, has peaks of 0.76 at 3.6 eV, 5.2 at 5.5 eV and 7.2 at 8.6 eV.", "The mean index rises by 0.0617 from 656 to 486 nm, for an Abbe number of 18.1, which doesn't count, since the crystal absorbs at or near those wavelengths.", "The mean indices, the absorption, its onsets and the efficiency are from n and k averaged over the three principal polarisations, whose permittivities are the eigenvalues of the complex tensor. The electronic permittivity is the mean of those eigenvalues in the static limit, and so needn't be the mean index squared.", "Sunlight (AM1.5G) offers 4.4 mA/cm² above the band gap of 2.66 eV, of which a film 500 nm thick on a mirror, with no reflection at its front, absorbs 1.7. With only the radiative loss of a perfect absorber with that gap, a film's efficiency would be 3.6%. That is as uncertain as the absorption near the edge.", "The shift exceeds the gap that it corrects, so the strength of the absorption near the edge is uncertain. Where that absorption is strong, the index is uncertain too, even at long wavelengths. In a magnet one shift for all transitions is crude, and those within an ion's own shell, which colour many such crystals, are missing. Its magnetic order, with its orbitals, has less symmetry than the given structure, and so adds to any difference between polarisations. Domains, or warmth, would average that part out. With uranium, spin–orbit coupling could lower the edge by anything from almost nothing to about 1.2 eV, and no value from this spectrum is corrected for that. If p, d or f levels of uranium form a band edge, spin–orbit coupling mixes them, which can brighten a weak or forbidden transition, though not one that parity forbids, and can shrink the spread between polarisations. The 4f electrons of Nd are held in the core, so every transition from or to them is missing, and the real crystal can absorb light below these onsets. r²SCAN+rVV10 misplaces the f levels of uranium, so the transitions from or to them are unreliable.", "A weaker band lies below the main absorption, and the onset at 1 per μm may be either's.", "The remaining notes are on the crystal's structure and ground state.", "In its magnetic order, a distortion strains the crystal by up to 0.2%, which is averaged out in the structure that is given.", "The earlier builds can't add it with PAW files that hold 4f electrons in the core. The runs started from the ground state's moments, but not from its filling of the f orbitals, and may have ended in another. The two runs' gaps are 0.82 eV with the coupling and 0.91 eV without it, and the gap that is given adds that change to the ground state's own. The run with the coupling was started afresh, and also from the state without it. The starts ended within 0.1 meV per atom of each other, and the first is given. The spins' common axis was held where it started, and another may be lower in energy."]}, "run_times": {"this_property": ["Our DFT code, HSE06 single point with band energies, with its SCF unconverged, 2 runs (22 atoms, 18 k-points, bands at 7 k-points, spin-polarised): 2.6 to 4.5 min each on 32 vCPUs (Intel Xeon).", "Our DFT code, PBEsol+U single point, 2 runs (22 atoms, 4 k-points, spin-polarised): 34 s to 4.5 min each on 4 vCPUs (Intel Xeon).", "Our DFT code, PBEsol+U search for the lowest filling of the orbitals (22 atoms, 4 k-points, spin-polarised, light settings): 5.1 min on 4 vCPUs (Intel Xeon).", "Our DFT code, HSE06 single point with band energies (22 atoms, 18 k-points, bands at 7 k-points, spin-polarised): 57 min on 32 vCPUs (Intel Xeon).", "Our DFT code, r²SCAN+rVV10 single point with independent-particle optics, with its SCF unconverged, 3 runs (22 atoms, 72 k-points, spin-polarised): from 8.8 min (163 empty bands) to 20 min (1 k-point for the optics, 80 empty bands) on 16 vCPUs (Intel Xeon), summing to 38 min.", "Our DFT code, r²SCAN+rVV10 single point with independent-particle optics, 2 runs (22 atoms, 72 k-points, spin-polarised): 4.3 min (1 k-point for the optics, 80 empty bands) and 29 min (163 empty bands, k·p interpolation between the k-points) on 32 vCPUs.", "Together these used 63 vCPU-hours."]}}